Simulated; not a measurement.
{"series": "Wet etching of Si–H on the dimer of a nine-atom cage cut from Si(100) and capped with H, with 3 further water molecules", "what_changes": "the etchant", "about": "These values are gathered from the members' own records, and the series may have further members that aren't given here. A pair of members is compared in the methods that have both. The methods disagree on it if two put it in opposite orders, each by more than any stated margin, and it's otherwise too close to tell if one is within that margin. Signs are counted likewise. A percentage is null where the mean size is within the margin. Agreement between methods doesn't show that they're right.", "quantities": [{"quantity": "the free-energy barrier at 25 °C, in kJ/mol, as the largest rise from the separate reactants, their complex or an intermediate", "methods_and_checks": ["Each cluster is a free molecule, whose name gives the bond that breaks after a dash, or as atoms 1 and 2 of its SMILES, and one step's rate isn't a film's etch rate. The functionals' values are def2-TZVPD single points by PySCF 2.15.1, in SMD water unless another continuum is named, on B3LYP-D4's structures, which a learned potential proposed, and with B3LYP-D4's vibrations. Any CCSD(T) is Psi4 1.11's DLPNO, with MP2's correction to the basis limit and ωB97M-V's solvation. The separate reactants are the cluster alone, and the etchant with its waters, each at 1 mol/L but for water, which is pure. Every method's barrier is along the path whose top is the lowest found by ωB97M-V, though it may start from a minimum beside that path, and every method's highest free energy is on that same path, which needn't be the lowest by the other methods. These calculations missed their check against measurements. ωB97M-V's barriers are 13 kJ/mol (17%) off on average for molecules in water, and order 49 of 53 clearly different pairs rightly, but its differences are about as far off as the measured ones are large. Against films' etch rates it's 27 kJ/mol (30%) off for Si, Ge and their compounds, and 44 (54%) too low for metals' oxides. It orders only 24 of 35 clear pairs of films rightly, and wrongly makes nitride faster than silica in dilute HF, and Ge slower than Si in H₂O₂.", {"for": ["OH⁻", "H₃O⁺ (hydrolysis)", "water, helped by H₃PO₄", "water, helped by NH₃", "OH⁻ with N(CH₃)₄⁺"], "about": "Water's own path also runs in such a bath, so a barrier above water's doesn't mean that this etchant slows the step."}, {"for": ["H₃O⁺ (hydrolysis)"], "about": "H₃O⁺ has to stay beside the bond, and one of its own few waters attacks, so its barrier is probably higher than in a bath. "}, {"for": ["HF with H₃O⁺", "F⁻ with NH₄⁺", "HF₂⁻ with NH₄⁺", "OH⁻ with N(CH₃)₄⁺", "H₂O₂ with HF, as an oxidant", "H₂O₂ with F⁻, as an oxidant", "H₂O₂ with NH₃, as an oxidant", "H₂O₂ with HCl, as an oxidant", "peracetic acid with HF, as an oxidant", "H₂SO₅, as an oxidant"], "about": "The etchant's parts start together, and the cost of bringing them together from a dilute bath is left out."}, {"for": ["H₂O₂, as an oxidant", "HO₂⁻, as an oxidant", "peracetic acid, as an oxidant", "H₂O₂ with HF, as an oxidant", "H₂O₂ with F⁻, as an oxidant", "H₂O₂ with NH₃, as an oxidant", "H₂O₂ with HCl, as an oxidant", "peracetic acid with HF, as an oxidant", "H₂SO₅, as an oxidant"], "about": "In our oxidations by peroxides, ωB97M-V is on average 14 kJ/mol (about 12% of the barrier) above CCSD(T) at 100 highest saddles whose O–O is over 1.7 Å, by up to 49, but on average level with it at 292 shorter ones. So a barrier with a long O–O is probably too high, and its choice between two mechanisms with unlike O–O lengths is unreliable."}, {"for": ["H₂O₂, as an oxidant", "HO₂⁻, as an oxidant", "peracetic acid, as an oxidant", "H₂O₂ with HF, as an oxidant", "H₂O₂ with F⁻, as an oxidant", "H₂O₂ with NH₃, as an oxidant", "H₂O₂ with HCl, as an oxidant", "peracetic acid with HF, as an oxidant", "H₂SO₅, as an oxidant", "ClO⁻, as an oxidant"], "about": "The products' complex is the lowest oxidised form that was found, which may lie further steps beyond the last saddle."}, {"for": ["ClO⁻, as an oxidant"], "about": "The search sought only the transfer of the oxidant's O, and not of its Cl, which may be much faster."}], "members": [{"member": "water", "note": "Associative.", "ωB97M-V": 138.6, "PBE0-D3(BJ)": 124.2, "r²SCAN-D4": 114.9, "LC-ωPBE-D3(BJ)": 140.4, "ωB97M-V in C-PCM": 149.7}, {"member": "OH⁻", "note": "Associative.", "ωB97M-V": 72.0, "PBE0-D3(BJ)": 70.4, "r²SCAN-D4": 66.1, "LC-ωPBE-D3(BJ)": 81.8, "ωB97M-V in C-PCM": 67.7}, {"member": "H₃O⁺ (hydrolysis)", "note": "Direct.", "ωB97M-V": 175.3, "PBE0-D3(BJ)": 163.2, "r²SCAN-D4": 155.4, "LC-ωPBE-D3(BJ)": 178.4, "ωB97M-V in C-PCM": 185.1}, {"member": "HF", "note": "Direct.", "ωB97M-V": 122.2, "PBE0-D3(BJ)": 114.2, "r²SCAN-D4": 103.4, "LC-ωPBE-D3(BJ)": 129.2, "ωB97M-V in C-PCM": 130.4}, {"member": "F⁻", "note": "Associative.", "ωB97M-V": 138.4, "PBE0-D3(BJ)": 130.6, "r²SCAN-D4": 116.6, "LC-ωPBE-D3(BJ)": 147.2, "ωB97M-V in C-PCM": 137.1}, {"member": "HF₂⁻", "note": "Associative.", "ωB97M-V": 121.1, "PBE0-D3(BJ)": 114.4, "r²SCAN-D4": 102.7, "LC-ωPBE-D3(BJ)": 132.1, "ωB97M-V in C-PCM": 121.6}, {"member": "HF with H₃O⁺", "note": "Direct. Its zero leaves out the coming together of HF and H₃O⁺ from a dilute bath, whose free energy is +21 kJ/mol by ωB97M-V at 1 mol/L, from three waters round each. Its record lists a doubt.", "ωB97M-V": 137.6, "PBE0-D3(BJ)": 130.3, "r²SCAN-D4": 124.4, "LC-ωPBE-D3(BJ)": 145.4, "ωB97M-V in C-PCM": 155.5}, {"member": "F⁻ with NH₄⁺", "note": "Associative. Its zero leaves out the coming together of F⁻ and NH₄⁺ from a dilute bath, whose free energy is −6 kJ/mol by ωB97M-V at 1 mol/L, from three waters round each.", "ωB97M-V": 133.2, "PBE0-D3(BJ)": 125.2, "r²SCAN-D4": 121.8, "LC-ωPBE-D3(BJ)": 139.6, "ωB97M-V in C-PCM": 126.8}, {"member": "HF₂⁻ with NH₄⁺", "note": "Associative. Its zero leaves out the coming together of HF₂⁻ and NH₄⁺ from a dilute bath, whose free energy is +11 kJ/mol by ωB97M-V at 1 mol/L, from three waters round each. Its record lists a doubt.", "ωB97M-V": 117.6, "PBE0-D3(BJ)": 112.5, "r²SCAN-D4": 104.9, "LC-ωPBE-D3(BJ)": 125.9, "ωB97M-V in C-PCM": 121.8}, {"member": "water, helped by H₃PO₄", "note": "Associative.", "ωB97M-V": 148.3, "PBE0-D3(BJ)": 128.7, "r²SCAN-D4": 121.6, "LC-ωPBE-D3(BJ)": 146.9, "ωB97M-V in C-PCM": 159.3}, {"member": "water, helped by NH₃", "note": "Associative.", "ωB97M-V": 108.4, "PBE0-D3(BJ)": 97.1, "r²SCAN-D4": 90.0, "LC-ωPBE-D3(BJ)": 108.5, "ωB97M-V in C-PCM": 109.5}, {"member": "OH⁻ with N(CH₃)₄⁺", "note": "Associative. Its zero leaves out the coming together of C₄H₁₂N⁺ and OH⁻ from a dilute bath, whose free energy is +6 kJ/mol by ωB97M-V at 1 mol/L, from three waters round each.", "ωB97M-V": 65.8, "PBE0-D3(BJ)": 59.5, "r²SCAN-D4": 52.8, "LC-ωPBE-D3(BJ)": 70.7, "ωB97M-V in C-PCM": 57.9}, {"member": "NH₂O⁻", "note": "Associative.", "ωB97M-V": 83.1, "PBE0-D3(BJ)": 84.6, "LC-ωPBE-D3(BJ)": 91.6, "ωB97M-V in C-PCM": 78.4}, {"member": "H₂O₂, as an oxidant", "note": "Oxidation in several steps.", "ωB97M-V": 139.6, "PBE0-D3(BJ)": 126.0, "r²SCAN-D4": 95.5, "LC-ωPBE-D3(BJ)": 160.2, "ωB97M-V in C-PCM": 142.9}, {"member": "HO₂⁻, as an oxidant", "note": "Oxidation in several steps.", "ωB97M-V": 101.4, "PBE0-D3(BJ)": 81.8, "r²SCAN-D4": 48.3, "LC-ωPBE-D3(BJ)": 129.8, "ωB97M-V in C-PCM": 98.3}, {"member": "peracetic acid, as an oxidant", "note": "Oxidation in one step. Its record lists a doubt.", "ωB97M-V": 135.5, "PBE0-D3(BJ)": 116.4, "LC-ωPBE-D3(BJ)": 153.8, "ωB97M-V in C-PCM": 148.4}, {"member": "H₂O₂ with HF, as an oxidant", "note": "Oxidation in one step. Its zero leaves out the coming together of HF and H₂O₂ from a dilute bath, whose free energy is +10 kJ/mol by ωB97M-V at 1 mol/L, from three waters round each.", "ωB97M-V": 138.9, "PBE0-D3(BJ)": 125.2, "r²SCAN-D4": 97.2, "LC-ωPBE-D3(BJ)": 158.8, "ωB97M-V in C-PCM": 145.4}, {"member": "H₂O₂ with F⁻, as an oxidant", "note": "Oxidation in several steps. Its zero leaves out the coming together of F⁻ and H₂O₂ from a dilute bath, whose free energy is −6 kJ/mol by ωB97M-V at 1 mol/L, from three waters round each.", "ωB97M-V": 147.6, "PBE0-D3(BJ)": 127.8, "r²SCAN-D4": 91.6, "LC-ωPBE-D3(BJ)": 174.5, "ωB97M-V in C-PCM": 137.0}, {"member": "H₂O₂ with NH₃, as an oxidant", "note": "Oxidation in several steps. Its zero leaves out the coming together of NH₃ and H₂O₂ from a dilute bath, whose free energy is +3 kJ/mol by ωB97M-V at 1 mol/L, from three waters round each.", "ωB97M-V": 117.3, "PBE0-D3(BJ)": 97.5, "r²SCAN-D4": 64.5, "LC-ωPBE-D3(BJ)": 141.2, "ωB97M-V in C-PCM": 122.8}, {"member": "H₂O₂ with HCl, as an oxidant", "note": "Oxidation in one step. Its zero leaves out the coming together of Cl⁻, H₃O⁺ and H₂O₂ from a dilute bath, whose free energy is +42 kJ/mol by ωB97M-V at 1 mol/L, from three waters round each.", "ωB97M-V": 134.6, "PBE0-D3(BJ)": 111.6, "r²SCAN-D4": 79.2, "LC-ωPBE-D3(BJ)": 154.8, "ωB97M-V in C-PCM": 133.6}, {"member": "peracetic acid with HF, as an oxidant", "note": "Oxidation in one step. Its zero leaves out the coming together of C₂H₄O₃ and HF from a dilute bath, whose free energy is +7 kJ/mol by ωB97M-V at 1 mol/L, from three waters round each. Its record lists a doubt.", "ωB97M-V": 133.4, "PBE0-D3(BJ)": 112.2, "LC-ωPBE-D3(BJ)": 149.3, "ωB97M-V in C-PCM": 141.1}, {"member": "H₂SO₅, as an oxidant", "note": "Oxidation in one step. Its zero leaves out the coming together of HSO₅⁻ and H₃O⁺ from a dilute bath, whose free energy is +20 kJ/mol by ωB97M-V at 1 mol/L, from three waters round each. Its record lists a doubt.", "ωB97M-V": 138.3, "PBE0-D3(BJ)": 100.7, "r²SCAN-D4": 68.0, "LC-ωPBE-D3(BJ)": 151.8, "ωB97M-V in C-PCM": 146.1}, {"member": "ClO⁻, as an oxidant", "note": "Oxidation in several steps.", "ωB97M-V": 89.5, "PBE0-D3(BJ)": 70.2, "LC-ωPBE-D3(BJ)": 115.5, "ωB97M-V in C-PCM": 87.9}]}, {"quantity": "the path's highest free energy above the separate reactants at 25 °C, in kJ/mol", "methods_and_checks": ["Each cluster is a free molecule, whose name gives the bond that breaks after a dash, or as atoms 1 and 2 of its SMILES, and one step's rate isn't a film's etch rate. The functionals' values are def2-TZVPD single points by PySCF 2.15.1, in SMD water unless another continuum is named, on B3LYP-D4's structures, which a learned potential proposed, and with B3LYP-D4's vibrations. Any CCSD(T) is Psi4 1.11's DLPNO, with MP2's correction to the basis limit and ωB97M-V's solvation. The separate reactants are the cluster alone, and the etchant with its waters, each at 1 mol/L but for water, which is pure. Every method's barrier is along the path whose top is the lowest found by ωB97M-V, though it may start from a minimum beside that path, and every method's highest free energy is on that same path, which needn't be the lowest by the other methods. These calculations missed their check against measurements. ωB97M-V's barriers are 13 kJ/mol (17%) off on average for molecules in water, and order 49 of 53 clearly different pairs rightly, but its differences are about as far off as the measured ones are large. Against films' etch rates it's 27 kJ/mol (30%) off for Si, Ge and their compounds, and 44 (54%) too low for metals' oxides. It orders only 24 of 35 clear pairs of films rightly, and wrongly makes nitride faster than silica in dilute HF, and Ge slower than Si in H₂O₂.", {"for": ["OH⁻", "H₃O⁺ (hydrolysis)", "water, helped by H₃PO₄", "water, helped by NH₃", "OH⁻ with N(CH₃)₄⁺"], "about": "Water's own path also runs in such a bath, so a barrier above water's doesn't mean that this etchant slows the step."}, {"for": ["H₃O⁺ (hydrolysis)"], "about": "H₃O⁺ has to stay beside the bond, and one of its own few waters attacks, so its barrier is probably higher than in a bath. "}, {"for": ["HF with H₃O⁺", "F⁻ with NH₄⁺", "HF₂⁻ with NH₄⁺", "OH⁻ with N(CH₃)₄⁺", "H₂O₂ with HF, as an oxidant", "H₂O₂ with F⁻, as an oxidant", "H₂O₂ with NH₃, as an oxidant", "H₂O₂ with HCl, as an oxidant", "peracetic acid with HF, as an oxidant", "H₂SO₅, as an oxidant"], "about": "The etchant's parts start together, and the cost of bringing them together from a dilute bath is left out."}, {"for": ["H₂O₂, as an oxidant", "HO₂⁻, as an oxidant", "peracetic acid, as an oxidant", "H₂O₂ with HF, as an oxidant", "H₂O₂ with F⁻, as an oxidant", "H₂O₂ with NH₃, as an oxidant", "H₂O₂ with HCl, as an oxidant", "peracetic acid with HF, as an oxidant", "H₂SO₅, as an oxidant"], "about": "In our oxidations by peroxides, ωB97M-V is on average 14 kJ/mol (about 12% of the barrier) above CCSD(T) at 100 highest saddles whose O–O is over 1.7 Å, by up to 49, but on average level with it at 292 shorter ones. So a barrier with a long O–O is probably too high, and its choice between two mechanisms with unlike O–O lengths is unreliable."}, {"for": ["H₂O₂, as an oxidant", "HO₂⁻, as an oxidant", "peracetic acid, as an oxidant", "H₂O₂ with HF, as an oxidant", "H₂O₂ with F⁻, as an oxidant", "H₂O₂ with NH₃, as an oxidant", "H₂O₂ with HCl, as an oxidant", "peracetic acid with HF, as an oxidant", "H₂SO₅, as an oxidant", "ClO⁻, as an oxidant"], "about": "The products' complex is the lowest oxidised form that was found, which may lie further steps beyond the last saddle."}, {"for": ["ClO⁻, as an oxidant"], "about": "The search sought only the transfer of the oxidant's O, and not of its Cl, which may be much faster."}], "members": [{"member": "water", "ωB97M-V": 138.6, "PBE0-D3(BJ)": 124.2, "r²SCAN-D4": 114.9, "LC-ωPBE-D3(BJ)": 140.4, "ωB97M-V in C-PCM": 149.7}, {"member": "OH⁻", "ωB97M-V": 72.0, "PBE0-D3(BJ)": 70.4, "r²SCAN-D4": 66.1, "LC-ωPBE-D3(BJ)": 81.8, "ωB97M-V in C-PCM": 67.7}, {"member": "H₃O⁺ (hydrolysis)", "ωB97M-V": 175.3, "PBE0-D3(BJ)": 163.2, "r²SCAN-D4": 155.4, "LC-ωPBE-D3(BJ)": 178.4, "ωB97M-V in C-PCM": 185.1}, {"member": "HF", "ωB97M-V": 122.2, "PBE0-D3(BJ)": 114.2, "r²SCAN-D4": 103.4, "LC-ωPBE-D3(BJ)": 129.2, "ωB97M-V in C-PCM": 130.4}, {"member": "F⁻", "ωB97M-V": 138.4, "PBE0-D3(BJ)": 130.6, "r²SCAN-D4": 116.6, "LC-ωPBE-D3(BJ)": 147.2, "ωB97M-V in C-PCM": 137.1}, {"member": "HF₂⁻", "ωB97M-V": 121.1, "PBE0-D3(BJ)": 114.4, "r²SCAN-D4": 102.7, "LC-ωPBE-D3(BJ)": 132.1, "ωB97M-V in C-PCM": 121.6}, {"member": "HF with H₃O⁺", "ωB97M-V": 137.6, "PBE0-D3(BJ)": 130.3, "r²SCAN-D4": 124.4, "LC-ωPBE-D3(BJ)": 145.4, "ωB97M-V in C-PCM": 155.5}, {"member": "F⁻ with NH₄⁺", "ωB97M-V": 133.2, "PBE0-D3(BJ)": 125.2, "r²SCAN-D4": 121.8, "LC-ωPBE-D3(BJ)": 139.6, "ωB97M-V in C-PCM": 126.8}, {"member": "HF₂⁻ with NH₄⁺", "ωB97M-V": 117.6, "PBE0-D3(BJ)": 112.5, "r²SCAN-D4": 104.9, "LC-ωPBE-D3(BJ)": 125.9, "ωB97M-V in C-PCM": 121.8}, {"member": "water, helped by H₃PO₄", "ωB97M-V": 148.3, "PBE0-D3(BJ)": 128.7, "r²SCAN-D4": 121.6, "LC-ωPBE-D3(BJ)": 146.9, "ωB97M-V in C-PCM": 159.3}, {"member": "water, helped by NH₃", "ωB97M-V": 108.4, "PBE0-D3(BJ)": 97.1, "r²SCAN-D4": 90.0, "LC-ωPBE-D3(BJ)": 108.5, "ωB97M-V in C-PCM": 109.5}, {"member": "OH⁻ with N(CH₃)₄⁺", "ωB97M-V": 65.8, "PBE0-D3(BJ)": 59.5, "r²SCAN-D4": 52.8, "LC-ωPBE-D3(BJ)": 70.7, "ωB97M-V in C-PCM": 57.9}, {"member": "NH₂O⁻", "ωB97M-V": 83.1, "PBE0-D3(BJ)": 84.6, "LC-ωPBE-D3(BJ)": 91.6, "ωB97M-V in C-PCM": 78.4}, {"member": "H₂O₂, as an oxidant", "ωB97M-V": 139.6, "PBE0-D3(BJ)": 126.0, "r²SCAN-D4": 95.5, "LC-ωPBE-D3(BJ)": 160.2, "ωB97M-V in C-PCM": 142.9}, {"member": "HO₂⁻, as an oxidant", "ωB97M-V": 101.4, "PBE0-D3(BJ)": 81.8, "r²SCAN-D4": 48.3, "LC-ωPBE-D3(BJ)": 129.8, "ωB97M-V in C-PCM": 98.3}, {"member": "peracetic acid, as an oxidant", "ωB97M-V": 135.5, "PBE0-D3(BJ)": 116.4, "LC-ωPBE-D3(BJ)": 153.8, "ωB97M-V in C-PCM": 148.4}, {"member": "H₂O₂ with HF, as an oxidant", "ωB97M-V": 138.9, "PBE0-D3(BJ)": 125.2, "r²SCAN-D4": 97.2, "LC-ωPBE-D3(BJ)": 158.8, "ωB97M-V in C-PCM": 145.4}, {"member": "H₂O₂ with F⁻, as an oxidant", "ωB97M-V": 147.6, "PBE0-D3(BJ)": 127.8, "r²SCAN-D4": 91.6, "LC-ωPBE-D3(BJ)": 174.5, "ωB97M-V in C-PCM": 137.0}, {"member": "H₂O₂ with NH₃, as an oxidant", "ωB97M-V": 117.3, "PBE0-D3(BJ)": 97.5, "r²SCAN-D4": 64.5, "LC-ωPBE-D3(BJ)": 141.2, "ωB97M-V in C-PCM": 122.8}, {"member": "H₂O₂ with HCl, as an oxidant", "ωB97M-V": 134.6, "PBE0-D3(BJ)": 111.6, "r²SCAN-D4": 79.2, "LC-ωPBE-D3(BJ)": 154.8, "ωB97M-V in C-PCM": 133.6}, {"member": "peracetic acid with HF, as an oxidant", "ωB97M-V": 133.4, "PBE0-D3(BJ)": 112.2, "LC-ωPBE-D3(BJ)": 149.3, "ωB97M-V in C-PCM": 141.1}, {"member": "H₂SO₅, as an oxidant", "ωB97M-V": 138.3, "PBE0-D3(BJ)": 100.7, "r²SCAN-D4": 68.0, "LC-ωPBE-D3(BJ)": 151.8, "ωB97M-V in C-PCM": 146.1}, {"member": "ClO⁻, as an oxidant", "ωB97M-V": 89.5, "PBE0-D3(BJ)": 70.2, "LC-ωPBE-D3(BJ)": 115.5, "ωB97M-V in C-PCM": 87.9}]}, {"quantity": "the free energy of the whole reaction with the neutral reagent, between separate molecules with no explicit water at 25 °C, in kJ/mol", "methods_and_checks": ["Each cluster is a free molecule, whose name gives the bond that breaks after a dash, or as atoms 1 and 2 of its SMILES, and one step's rate isn't a film's etch rate. The functionals' values are def2-TZVPD single points by PySCF 2.15.1, in SMD water unless another continuum is named, on B3LYP-D4's structures, which a learned potential proposed, and with B3LYP-D4's vibrations. Any CCSD(T) is Psi4 1.11's DLPNO, with MP2's correction to the basis limit and ωB97M-V's solvation. The separate reactants are the cluster alone, and the etchant with its waters, each at 1 mol/L but for water, which is pure.", "Against eight measured equilibria, ωB97M-V's net reactions are 28 kJ/mol (109%) too favourable for the four in which HF replaces a borate's OH, and 6 (47%) off on average for the rest.", {"for": ["HF"], "about": "Against the NBS tables (Wagman et al., J. Phys. Chem. Ref. Data 11, Suppl. 2, 1982), ωB97M-V in SMD hydrates a lone HF 14 kJ/mol (43%) too weakly, and a water 4 kJ/mol (16%) too strongly, which by itself makes the side with HF too high."}], "members": [{"member": "water", "ωB97M-V": -37.0, "PBE0-D3(BJ)": -30.8, "r²SCAN-D4": -42.4, "LC-ωPBE-D3(BJ)": -33.1, "CCSD(T)": -34.0, "ωB97M-V in C-PCM": -44.4}, {"member": "HF", "ωB97M-V": -67.8, "PBE0-D3(BJ)": -58.8, "r²SCAN-D4": -73.8, "LC-ωPBE-D3(BJ)": -62.0, "CCSD(T)": -63.7, "ωB97M-V in C-PCM": -72.3}, {"member": "H₂O₂, as an oxidant", "ωB97M-V": -394.5, "PBE0-D3(BJ)": -389.0, "r²SCAN-D4": -391.5, "LC-ωPBE-D3(BJ)": -395.1, "CCSD(T)": -404.3, "ωB97M-V in C-PCM": -392.0}, {"member": "peracetic acid, as an oxidant", "ωB97M-V": -397.9, "PBE0-D3(BJ)": -390.0, "r²SCAN-D4": -385.4, "LC-ωPBE-D3(BJ)": -399.5, "CCSD(T)": -405.0, "ωB97M-V in C-PCM": -393.4}, {"member": "H₂SO₅, as an oxidant", "ωB97M-V": -416.7, "PBE0-D3(BJ)": -411.1, "r²SCAN-D4": -406.1, "LC-ωPBE-D3(BJ)": -420.8, "CCSD(T)": -424.2, "ωB97M-V in C-PCM": -413.2}], "agreement": {"margin": 4.0, "all methods": {"on_each_member's_sign": {"agree": 5, "disagree": 0}, "on_each_pair's_order": {"agree": 9, "disagree": 1}}, "PBE0-D3(BJ) against ωB97M-V": {"on_each_member's_sign": {"agree": 5, "disagree": 0}, "on_each_pair's_order": {"agree": 9, "disagree": 0, "too_close_to_tell": 1}, "mean_difference": 6.84, "mean_absolute_difference_as_percent_of_the_mean_size": 2.6, "mean_absolute_difference_in_changes_between_members_as_percent_of_their_mean_size": 0.9}, "r²SCAN-D4 against ωB97M-V": {"on_each_member's_sign": {"agree": 5, "disagree": 0}, "on_each_pair's_order": {"agree": 9, "disagree": 0, "too_close_to_tell": 1}, "mean_difference": 2.94, "mean_absolute_difference_as_percent_of_the_mean_size": 2.9, "mean_absolute_difference_in_changes_between_members_as_percent_of_their_mean_size": 4.9}, "LC-ωPBE-D3(BJ) against ωB97M-V": {"on_each_member's_sign": {"agree": 5, "disagree": 0}, "on_each_pair's_order": {"agree": 9, "disagree": 0, "too_close_to_tell": 1}, "mean_difference": 0.68, "mean_absolute_difference_as_percent_of_the_mean_size": 1.2, "mean_absolute_difference_in_changes_between_members_as_percent_of_their_mean_size": 2.3}, "CCSD(T) against ωB97M-V": {"on_each_member's_sign": {"agree": 5, "disagree": 0}, "on_each_pair's_order": {"agree": 9, "disagree": 0, "too_close_to_tell": 1}, "mean_difference": -3.46, "mean_absolute_difference_as_percent_of_the_mean_size": 2.4, "mean_absolute_difference_in_changes_between_members_as_percent_of_their_mean_size": 3.5}, "ωB97M-V in C-PCM against ωB97M-V": {"on_each_member's_sign": {"agree": 5, "disagree": 0}, "on_each_pair's_order": {"agree": 9, "disagree": 0, "too_close_to_tell": 1}, "mean_difference": -0.28, "mean_absolute_difference_as_percent_of_the_mean_size": 1.7, "mean_absolute_difference_in_changes_between_members_as_percent_of_their_mean_size": 2.9}}}]}